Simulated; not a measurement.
{"formula": "PuCdBiSb", "space_group": "Pmmm", "property": "relaxed structure and formation energy", "method": {"name": "r²SCAN+rVV10", "program": "dft", "known_error": "On compounds of Pa to Cm in our tests, with or without rVV10, it missed over 50 measured formation enthalpies by 0.07 to 0.08 eV per atom and 147 volumes by 2.2% on average."}, "notes": ["A learned potential took the relaxation's first steps, and DFT finished it. No distortion of lower symmetry was looked for, except any that an order of spins or orbitals brings, so the crystal may be unstable against one.", "The values with spin–orbit coupling rest on a further run, with no atom moved and the spins started along c. All the others leave it out. With Pa to Cm we haven't tested the coupling's effect on the formation energy against measurement, and it can differ much between functionals and between programs.", "The hull is built from a list of measured and predicted phases of these elements, in the same method. Most of those were relaxed by a learned potential and then loosely by DFT, which in a few left the potential's cell as it was.", "In our tests the cohesive energies of Th to Cm missed by up to 1 eV per atom.", "Without spin–orbit coupling, which lowers free atoms of Tl, Pb, Bi and Po, the cohesive energy is too high.", "The density takes Pu's mass number as 244.", "The states at the Fermi level are averaged over about 0.1 eV.", "Our list of phases has no other structure of this formula, so none was compared.", "A partly filled 5f shell has several states in r²SCAN, and a calculation can end in one that is up to 0.1 eV per atom above the lowest, with another gap and another ranking of the magnetic orders. In our tests, r²SCAN's volumes for metals with moments on plutonium ran from 6% too small to 10% too large.", "The moments on plutonium are the spins alone, without the orbital moment, which opposes the spin and is usually as large or larger. The real moments on plutonium, and their order, may be quite different, and in many such metals they vanish. With five 5f electrons plutonium's real moment is about 1 μB at most, and with six it is zero, so a larger spin here doesn't mean a larger real moment.", "Plutonium has no stable isotope, so this crystal is radioactive.", "DFT can miss strong correlation in the 5f bands of plutonium, so the real states at the Fermi level may be quite different.", "r²SCAN+rVV10 can give a metal moments that are too large, or that the real one lacks, and can choose the wrong order."], "values": {"formation_energy_eV_per_atom": -0.481, "energy_above_hull_meV_per_atom": 7, "cohesive_energy_eV_per_atom": 3.08, "band_gap_eV": 0.0, "states_at_fermi_level_per_eV_per_atom": 0.85, "unenhanced_sommerfeld_coefficient_mJ_per_K2_per_mol_of_atoms": 2.0, "density_g_per_cm3": 11.0, "volume_Å3_per_atom": 25.94, "magnetic_order": "antiferromagnetic", "kind_of_order_is_decided_in_this_method": true, "net_moment_μB_per_formula_unit": 0.0, "formation_energy_with_spin_orbit_eV_per_atom": -0.457, "band_gap_with_spin_orbit_eV": 0.0, "states_at_fermi_level_with_spin_orbit_per_eV_per_atom": 0.93, "dimensions_of_bonding": 3, "is_polar": false, "nearest_neighbours_Å": {"Cd–Bi": 3.24, "Pu–Sb": 3.24}, "neighbours": {"Pu": "4 Sb at 3.24 Å, 4 Bi at 3.29 Å and 4 Cd at 3.48 Å [cuboctahedron]", "Cd": "4 Bi at 3.24 Å, 4 Sb at 3.29 Å and 4 Pu at 3.48 Å", "Bi": "4 Cd at 3.24 Å, 4 Pu at 3.29 Å and 4 Sb at 3.48 Å [cuboctahedron]", "Sb": "4 Pu at 3.24 Å, 4 Cd at 3.29 Å and 4 Bi at 3.48 Å [cuboctahedron]"}, "lowest_mixture_of_other_formulas": [{"formula": "PuCdSb2", "space_group": "P4/nmm", "share_of_atoms": 0.5, "formation_energy_eV_per_atom": -0.554, "structure_is_from": "Alexandria"}, {"formula": "PuBi2", "space_group": "Cmcm", "share_of_atoms": 0.375, "formation_energy_eV_per_atom": -0.564, "structure_is_from": "Alexandria"}, {"formula": "Cd", "share_of_atoms": 0.125}], "energy_above_that_mixture_meV_per_atom": 7}, "structure": {"cell": {"a": 4.293, "b": 4.843, "c": 4.992}, "sites": [["Pu", "1a", 0, 0, 0], ["Cd", "1g", 0, 0.5, 0.5], ["Bi", "1d", 0.5, 0, 0.5], ["Sb", "1f", 0.5, 0.5, 0]], "relaxed_in": "r²SCAN+rVV10", "before_relaxation": {"source": "a calculated one from the Alexandria database", "space_group": "Pmmm", "cell": {"a": 4.372, "b": 4.84, "c": 5.007}, "sites": [["Pu", "1a", 0, 0, 0], ["Cd", "1g", 0, 0.5, 0.5], ["Bi", "1d", 0.5, 0, 0.5], ["Sb", "1f", 0.5, 0.5, 0]]}}, "notes_on_the_results": {"notes": ["The formation energy is relative to distorted δ-Pu (not its usual form, antiferromagnetic in r²SCAN+rVV10, unlike the real metal), hcp Cd, rhombohedral Bi and rhombohedral Sb."]}, "run_times": {"relaxation_and_ground_state": ["The learned potential PET-OMat, first guess at the structure, which DFT may not use (4 atoms): 8 s on 4 vCPUs (AMD EPYC).", "r²SCAN+rVV10 single point, 9 runs (spin-polarised): from 36 s (4 atoms, 96 k-points) to 79 s (8 atoms, 192 k-points, light settings) on 4 vCPUs (Intel Xeon), summing to 7.6 min.", "r²SCAN+rVV10 single point, 4 runs (8 atoms, spin-polarised): from 11 s (210 k-points, light settings) to 40 s (400 k-points) on 16 vCPUs, summing to 95 s.", "r²SCAN+rVV10 relaxation, 3 runs (spin-polarised): from 81 s (4 atoms, 360 k-points, 5 steps) to 4.0 min (4 atoms, 1,980 k-points, 8 steps) on 16 vCPUs (Intel Xeon), summing to 7.5 min.", "r²SCAN+rVV10 single point with band energies (8 atoms, 400 k-points, bands at 185 k-points, spin-polarised): 3.1 min on 16 vCPUs (Intel Xeon).", "r²SCAN+rVV10 single point with density of states (8 atoms, 105 k-points, 840-point k-mesh for the density of states, spin-polarised): 32 s on 16 vCPUs (Intel Xeon).", "r²SCAN+rVV10+SOC single point with density of states (8 atoms, 105 k-points, 840-point k-mesh for the density of states): 4.9 min on 16 vCPUs (Intel Xeon).", "Together these used 5.2 vCPU-hours."]}}